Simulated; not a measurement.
{"formula": "Sr5Zn3", "space_group": "P4/mmm", "property": "relaxed structure and formation energy", "method": {"name": "r²SCAN", "program": "dft", "known_error": "On layered and molecular crystals in our tests, it missed measured formation enthalpies by 0.09 eV per atom on average, and without dispersion forces made volumes 4% too large. Its competing phases and elements may have used any of our builds. Put on one zero, their energies agreed within 0.13 meV per atom in nine of ten, but about one magnetic run in fifty ended in another state."}, "notes": ["A learned potential took the relaxation's first steps, and DFT finished it. No distortion of lower symmetry was looked for, except any that an order of spins or orbitals brings, so the crystal may be unstable against one.", "The states at the Fermi level are averaged over about 0.1 eV.", "A label such as Sr1 counts that element's sites, in the structure's order."], "caution": "Some of these results are doubtful; see the notes after them.", "values": {"formation_energy_eV_per_atom": null, "cohesive_energy_eV_per_atom": 1.81, "band_gap_eV": 0.0, "states_at_fermi_level_per_eV_per_atom": 0.64, "unenhanced_sommerfeld_coefficient_mJ_per_K2_per_mol_of_atoms": 1.5, "density_g_per_cm3": 3.7, "volume_Å3_per_atom": 35.56, "magnetic_order": "antiferromagnetic", "kind_of_order_is_decided_in_this_method": false, "net_moment_μB_per_formula_unit": 0.0, "dimensions_of_bonding": 2, "is_polar": false, "nearest_neighbours_Å": {"Sr–Zn": 3.34}, "neighbours": {"Sr1": "8 Zn at 3.41 Å and 6 Sr (2 at 3.79 and 4 at 3.94 Å)", "Sr2": "4 Zn at 3.34 Å and 5 Sr (1 at 3.79 and 4 at 3.94 Å)", "Sr3": "4 Zn at 3.36 Å and 5 Sr (1 at 3.75 and 4 at 3.94 Å)", "Zn1": "8 Sr at 3.36 Å [cube]", "Zn2": "8 Sr (4 at 3.34 and 4 at 3.41 Å)"}, "shortest_distances_of_other_pairs_Å": {"Zn–Zn": 3.92}, "energy_above_hull_meV_per_atom": null}, "structure": {"cell": {"a": 3.943, "c": 18.293}, "sites": [["Sr", "1a", 0, 0, 0], ["Sr", "2g", 0, 0, 0.2073], ["Sr", "2h", 0.5, 0.5, 0.3976], ["Zn", "1b", 0, 0, 0.5], ["Zn", "2h", 0.5, 0.5, 0.107]], "relaxed_in": "r²SCAN", "before_relaxation": {"source": "a calculated one from the Alexandria database", "space_group": "P4/mmm", "cell": {"a": 3.952, "c": 18.223}, "sites": [["Sr", "1a", 0, 0, 0], ["Sr", "2g", 0, 0, 0.2109], ["Sr", "2h", 0.5, 0.5, 0.3951], ["Zn", "1b", 0, 0, 0.5], ["Zn", "2h", 0.5, 0.5, 0.1092]]}}, "notes_on_the_results": {"notes": ["The energy above the hull has no value, since the competing phases weren't searched for spins that no one atom holds, which could lower them too. Nor were the elements, so the formation energy, which such spins could change by much of its size, has no value either.", "The strongest bonds, judged by their lengths, form layers, and the shortest contact between those is Sr–Sr at 4.46 Å.", "The magnetic order is undecided, since the lowest states are too close to rank with confidence. The spin density's absolute value adds up to 1.18 μB per formula unit, and the moments within atomic spheres, without their signs, to 0.18. Before it's relaxed, this state lies 1.2 meV per atom below the one without spin, and 1.8 on a finer k-mesh. Another pattern of the spins is too close in energy to rank, so the pattern is in doubt, and with it the bands near the Fermi level. DFT often gives a metal weak moments that the real one lacks, so this one's may not be real.", "The Sr–Sr contact of 4.46 Å isn't counted as a bond, but is at most 5% longer than the bonds in Sr metal, so the crystal's bonding may well be three-dimensional after all."]}, "run_times": {"relaxation_and_ground_state": ["The learned potential PET-MAD, first guess at the structure, which DFT may not use (8 atoms): 15 s on 4 vCPUs (AMD EPYC).", "r²SCAN single point, 4 runs (8 atoms): from 9 s (128 k-points, light settings) to 27 s (128 k-points, spin-polarised, light settings) on 4 vCPUs (AMD EPYC), summing to 72 s.", "r²SCAN relaxation, 3 runs (8 atoms): from 11 s (324 k-points, 4 steps) to 24 s (128 k-points, spin-polarised, 5 steps) on 16 vCPUs (AMD EPYC), summing to 59 s.", "r²SCAN single point, 23 runs: from 18 s (8 atoms, 128 k-points, spin-polarised, light settings) to 5.2 min (16 atoms, 392 k-points, spin-polarised) on 4 vCPUs (Intel Xeon), summing to 32 min.", "r²SCAN relaxation (16 atoms, 162 k-points, spin-polarised, 4 steps): 3.1 min on 4 vCPUs (Intel Xeon).", "r²SCAN single point with band energies (16 atoms, 162 k-points, bands at 77 k-points, spin-polarised): 7.2 min on 4 vCPUs (Intel Xeon).", "Together these used 3.2 vCPU-hours."]}}